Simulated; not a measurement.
{"conductor": "Cu (fcc)", "boundary": "Σ9 (771)/(-5-57)[1-10] asymmetric tilt boundary", "disorientation_deg": 38.9, "series": ["The resistance of grain boundaries in Cu (fcc): the misorientation of the (114) twin, on other planes through [1-10]", "The resistance of the Σ9 (771)/(-5-57)[1-10] asymmetric tilt boundary in cubic conductors"], "method": "Landauer transmission at zero bias between two semi-infinite perfect crystals, from plane-wave PAW DFT in our DFT code, in r²SCAN, PBEsol and LAK (the meta-GGA of Lebeda, Aschebrock and Kümmel), all on one structure. The junction's potential comes from a slab of 154 atoms, with about 15 Å or more of each crystal, k-points that span 38 Å or more, a Gaussian smearing of 0.1 eV and no search for lower electronic states. The program then solved that slab again with Fermi–Dirac occupations at 300 K, on k-points that it chose for an error of 1% in the resistance (465 inequivalent ones in r²SCAN, where the table of runs counts the first run's). Each crystal's potential comes from a bulk run of its own. The plane waves fade out smoothly around 450 eV in r²SCAN, 360 eV in PBEsol and 570 eV in LAK. The conductance per area, G, is averaged over the electrons' energies at 300 K, with the atoms at rest, and is summed over 854 inequivalent k-points in r²SCAN, which the program refined. With G₁ and G₂ the perfect crystals' ballistic conductances, the specific resistance is 1/G − (1/G₁ + 1/G₂)/2, a formula that takes the arriving electrons' directions to be randomised. 1 fΩ m² is 10⁻¹⁵ Ω m².", "structure_found_by": "The clean boundary is flat, ordered and at 0 K. 8,802 trials on interatomic potentials, ranked by the learned potential PET-MAD, proposed its forms. r²SCAN relaxed the best in a periodic bicrystal, whose boundaries are about 13 Å apart, and this is the lowest that ended soundly, or the simplest that ties with it. It was then set between two perfect crystals at r²SCAN's lattice, which were held at the offset of that bicrystal's grains, and r²SCAN relaxed the 25 Å between them again, in a slab with about 7 Å or more of each.", "tests": "On 15 ordered grain boundaries in 11 conductors, 25 Å of each crystal in the slab changed the resistance by at most 0.5%. Relaxing a region about 10 Å thicker around each of those boundaries changed its resistance by at most 2%. As a second code, SIESTA with TBtrans repeated 200 of our smaller ordered boundaries in PBEsol, on the same structures and by the same formula. Of those, 95 had a guest, and 183 were drawn at random. It gave no result on 2 more. Our DFT code's whole resistance differed from SIESTA's by a median 1.3%, and by at most 20%.", "lab_check": "This method missed its lab check. As a share of what measured polycrystals show for each boundary crossed, which is itself uncertain by up to twofold, the median resistance of clean coincidence boundaries was about 90% in Al, 20% in Cu and 20% in Ni. Against less certain measurements it was about 50% in Au and 80% in Mo. Aluminium's coherent twin resisted 9 times as much as in its one measurement, in each of two programs. Earlier studies by this method missed too, as real boundaries in bulk metals resisted more than the calculated ones.", "doubts": ["Some of these results are doubtful; see the notes after them."], "results": {"r²SCAN": {"specific_resistance_fOhm_m2": 0.21, "conductance_per_fOhm_m2": 0.9215, "perfect_crystal's_ballistic_conductance_per_fOhm_m2": {"lower grain": 1.17, "upper grain": 1.12}, "percent_of_channels_reflected": {"lower grain": 21.2, "upper grain": 17.4}, "percent_that_must_reflect_for_want_of_a_channel_at_the_same_wavevector_of_this_cell": {"lower grain": 8.0, "upper grain": 3.0}, "program's_estimate_of_the_k_sum's_error_in_the_conductance_percent": 0.4}, "PBEsol": {"specific_resistance_fOhm_m2": 0.207, "conductance_per_fOhm_m2": 0.9239, "perfect_crystal's_ballistic_conductance_per_fOhm_m2": {"lower grain": 1.17, "upper grain": 1.12}, "percent_of_channels_reflected": {"lower grain": 21.1, "upper grain": 17.2}, "percent_that_must_reflect_for_want_of_a_channel_at_the_same_wavevector_of_this_cell": {"lower grain": 8.0, "upper grain": 3.0}, "program's_estimate_of_the_k_sum's_error_in_the_conductance_percent": 0.4}, "LAK": {"specific_resistance_fOhm_m2": 0.217, "conductance_per_fOhm_m2": 0.9147, "perfect_crystal's_ballistic_conductance_per_fOhm_m2": {"lower grain": 1.17, "upper grain": 1.12}, "percent_of_channels_reflected": {"lower grain": 21.7, "upper grain": 18.0}, "percent_that_must_reflect_for_want_of_a_channel_at_the_same_wavevector_of_this_cell": {"lower grain": 8.0, "upper grain": 4.0}, "program's_estimate_of_the_k_sum's_error_in_the_conductance_percent": 0.4}}, "range_across_methods_as_percent_of_their_mean": 4.5, "resistivity_that_one_such_boundary_across_a_line_every_10_nm_would_add_uOhm_cm": {"r²SCAN": 2.1, "PBEsol": 2.07, "LAK": 2.17}, "the_boundary": {"about": "In r²SCAN, for the clean boundary in the periodic bicrystal. A bond joins atoms within 3.05 Å. An atom is disturbed if its neighbours lie, as a root mean square, over a tenth of the shortest bond from their places in either grain. The grains are distorted even in their middles, so the bicrystal's two boundaries interact. ", "lattice_constants_A": [3.576, 3.576, 3.576], "energy_J_m2": 0.826, "excess_volume_A3_per_A2": 0.2, "repeat's_area_A2": 31.8, "the_boundary's_plane_is": "no mirror or glide plane", "disturbed_atoms_per_nm2": 62.9, "net_bonds_missing_per_nm2": 6.3, "shortest_distances_A": {"bicrystal": {"Cu–Cu": 2.34}, "bulk": {"Cu–Cu": 2.53}}}, "its_electrons": {"method": "r²SCAN", "percent_reflected_at_0.15_eV_below_the_Fermi_level_at_it_and_0.15_eV_above": [18, 19, 20], "least_and_most_Bader_charge_e": {"between_the_crystals": {"Cu": [-0.04, 0.03]}, "in_the_lower_crystal": {"Cu": 0.0}}}, "structure": {"repeat_in_the_plane_A": [[2.5284, 0.0, 0.0], [-1.2642, 12.5785, 0.0]], "lower_crystal": {"fills_the_heights_below_A": 0.963, "vectors_A": [[-2.5284, 0.0, 0.0], [-1.2642, -12.5785, 0.0], [0.0, -3.5575, 0.3594]], "atoms_A": [["Cu", 0.632, 8.068, 6.893]]}, "atoms_between_A": [["Cu", 1.896, 2.096, 1.139], ["Cu", 0.632, 11.114, 1.503], ["Cu", 0.632, 7.568, 1.859], ["Cu", 0.632, 4.012, 2.219], ["Cu", 0.632, 0.436, 2.583], ["Cu", -0.632, 9.465, 2.946], ["Cu", 1.896, 5.932, 3.291], ["Cu", 1.896, 2.357, 3.638], ["Cu", 0.632, 11.347, 4.028], ["Cu", 0.632, 7.832, 4.386], ["Cu", 0.632, 4.3, 4.721], ["Cu", 0.632, 0.676, 5.074], ["Cu", -0.632, 9.695, 5.496], ["Cu", 1.896, 6.221, 5.82], ["Cu", 1.896, 2.634, 6.103], ["Cu", 0.632, 11.568, 6.556], ["Cu", 0.632, 8.081, 6.965], ["Cu", 0.632, 4.605, 7.223], ["Cu", 0.632, 0.932, 7.515], ["Cu", -0.632, 9.928, 8.09], ["Cu", -0.632, 6.483, 8.42], ["Cu", 1.896, 2.915, 8.518], ["Cu", 0.632, 11.841, 9.057], ["Cu", 0.632, 8.317, 9.586], ["Cu", 0.632, 4.827, 9.76], ["Cu", 0.632, 1.235, 9.905], ["Cu", -0.632, 10.341, 10.727], ["Cu", 1.896, 3.041, 10.907], ["Cu", -0.632, 6.533, 11.162], ["Cu", 0.632, 12.469, 11.492], ["Cu", 0.632, 8.542, 11.998], ["Cu", 0.632, 4.584, 12.351], ["Cu", 1.896, 2.387, 13.132], ["Cu", 0.632, 10.712, 13.193], ["Cu", 0.632, 0.279, 13.566], ["Cu", 0.632, 6.657, 13.665], ["Cu", -0.632, 8.751, 14.123], ["Cu", 1.896, 4.654, 14.531], ["Cu", 0.632, 2.601, 15.198], ["Cu", -0.632, 10.943, 15.482], ["Cu", 1.896, 0.51, 15.624], ["Cu", -0.632, 6.717, 16.028], ["Cu", 0.632, 8.864, 16.192], ["Cu", 0.632, 4.619, 16.73], ["Cu", 1.896, 2.481, 17.299], ["Cu", 0.632, 0.334, 17.685], ["Cu", 0.632, 10.786, 17.775], ["Cu", -0.632, 8.628, 18.263], ["Cu", 0.632, 6.491, 18.382], ["Cu", 1.896, 4.353, 18.93], ["Cu", 0.632, 2.181, 19.413], ["Cu", 1.896, 0.003, 19.765], ["Cu", -0.632, 10.441, 19.992], ["Cu", 0.632, 8.274, 20.371], ["Cu", 1.896, 6.143, 20.652], ["Cu", 0.632, 3.991, 21.11], ["Cu", 1.896, 1.814, 21.533], ["Cu", -0.632, 12.22, 21.875], ["Cu", 0.632, 10.066, 22.165], ["Cu", -0.632, 7.911, 22.523], ["Cu", 0.632, 5.768, 22.864], ["Cu", 1.896, 3.611, 23.274], ["Cu", 0.632, 1.44, 23.663], ["Cu", 0.632, 11.85, 24.005], ["Cu", -0.632, 9.695, 24.333], ["Cu", 0.632, 7.543, 24.69], ["Cu", 1.896, 5.393, 25.048], ["Cu", 0.632, 3.232, 25.428], ["Cu", 1.896, 1.065, 25.797], ["Cu", -0.632, 11.482, 26.145]], "upper_crystal": {"fills_the_heights_above_A": 26.319, "vectors_A": [[2.5284, 0.0, 0.0], [1.2642, 12.5785, 0.0], [-1.2642, -2.1599, 0.3594]], "atoms_A": [["Cu", 3.16, -2.105, 20.03]]}}, "notes_on_the_results": {"doubts": ["A lower candidate was set aside, since its grains had distorted to their middles or its relaxation hadn't ended.", "The bicrystal in which it was searched was distorted even in its grains' middles, so thicker grains may have another form."]}, "run_times": ["r²SCAN relaxation between two leads, in our DFT code (108 atoms): 21 s on one H200.", "r²SCAN transmission in our DFT code (154 atoms): 2,400 s on one H200.", "PBEsol transmission in our DFT code (154 atoms): 590 s on one H200.", "LAK transmission in our DFT code (154 atoms): 4,016 s on one H200."]}